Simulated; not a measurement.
{"formula": "Na6RhF12", "space_group": "P-1", "property": "Bader charges", "method": {"name": "r²SCAN, with Bader's analysis of the density", "program": "our DFT code", "known_error": "In our tests on over 100 crystals, our DFT code's and VASP's mean charges of an element differed by 0.01 e in the median, and by about 0.3 e at most, in perchlorates, where our DFT code's match a calculation with all the electrons."}, "notes": ["Sites are numbered by element in the order of the structure's list, and are given only where an element's atoms differ by 0.05 e or more.", "A Bader charge is not an oxidation state: in a salt it's usually smaller, and in an alloy it also counts how the atoms share the space.", "Our own script averages the atoms' charges, and gives any maximum of the density on a bond between two like atoms of a non-metal or metalloid to those atoms.", "The remaining notes are on the crystal's structure and ground state.", "r²SCAN can choose the wrong magnetic order, or give one to a crystal that really has none."], "caution": "The crystal's structure or ground state is in some doubt; see the notes after the results.", "values": {"mean_charges_e": {"Na": 0.91, "Rh": 2.22, "F": -0.64}, "charges_of_unlike_sites_e": {"F1": -0.59, "F2": -0.61, "F3": -0.5, "F4": -0.51, "F5": -0.81, "F6": -0.81}, "mean_basin_volumes_Å3": {"Na": 8.5, "Rh": 9.8, "F": 16.7}}, "structure": {"cell": {"a": 6.249, "b": 6.482, "c": 6.783, "alpha": 97.74, "beta": 104.57, "gamma": 93.64}, "sites": [["Na", "2i", 0.1912, 0.6113, 0.3256], ["Na", "2i", 0.3237, 0.135, 0.5792], ["Na", "2i", 0.3848, 0.6644, 0.8518], ["Rh", "1a", 0, 0, 0], ["F", "2i", 0.002, 0.7081, 0.9221], ["F", "2i", 0.0627, 0.9554, 0.2799], ["F", "2i", 0.1306, 0.4337, 0.5818], ["F", "2i", 0.2977, 0.0349, 0.012], ["F", "2i", 0.4225, 0.818, 0.5954], ["F", "2i", 0.4604, 0.6312, 0.1782]], "relaxed_in": "r²SCAN", "starting_structure": "a calculated one from the Alexandria database"}, "ground_state": {"method": "r²SCAN", "program": "our DFT code", "energy_above_hull_meV_per_atom": 47, "magnetic_order": "ferromagnetic", "kind_of_order_is_decided_in_this_method": false}, "notes_on_the_results": {"notes": ["The remaining notes are on the crystal's structure and ground state.", "The crystal's relaxation began in space group R-3 with 19 atoms in the primitive cell, and didn't keep that symmetry.", "The magnetic order is undecided, since the orders that were compared may have ended in different structures or states.", "Without a U, the gap in r²SCAN of a compound with moments on an open d shell can be several times too narrow.", "The ground state leaves out spin–orbit coupling, which is strong on Rh, and can change or remove the moments, and with them the order and any gap."]}, "run_times": {"this_property": ["Our DFT code, r²SCAN single point with Bader charges (76 atoms, 40 k-points, spin-polarised): 5.2 min on 16 vCPUs (AMD EPYC)."]}}